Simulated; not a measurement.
{"formula": "IrTe6Cl3", "space_group": "R-3c", "property": "Mössbauer parameters", "of": {"nucleus": "193Ir"}, "method": {"name": "r²SCAN+rVV10", "program": "dft", "known_error": "These runs use's own PAW data, which differ from the ground state's."}, "notes": ["Spin–orbit coupling is left out, which can move the gradients at and beside Ir and Te. In our tests it moved some heavy elements' by next to nothing, and Bi's in Bi₂Se₃ by over half.", "The remaining notes are on the crystal's structure and ground state.", "In our tests on compounds of Rh, Ir, Pd, Pt or Au with oxygen or a halogen, the gap in r²SCAN+rVV10 was typically 30 to 50% narrower than HSE06's, which may itself be too wide.", "With spin–orbit coupling a gap in r²SCAN+rVV10 is usually too narrow, so it needn't be nearer the real one than the gap without."], "caution": "The crystal's structure or ground state is in some doubt; see the notes after the results.", "values": {"sites": {"Ir": {"isomer_shift_mm_per_s": -0.9, "quadrupole_splitting_mm_per_s": -0.56, "Vzz_1e21_V_per_m2": -3.63, "asymmetry": 0, "Vzz_axis": "along c"}}}, "structure": {"cell": {"a": 14.407, "c": 9.726}, "sites": [["Ir", "6a", 0, 0, 0.25], ["Te", "36f", 0.0785, 0.1762, 0.0949], ["Cl", "18e", 0.7312, 0, 0.25]], "relaxed_in": "r²SCAN+rVV10", "starting_structure": "a calculated one from the Materials Project"}, "ground_state": {"method": "r²SCAN+rVV10", "program": "dft", "energy_above_hull_meV_per_atom": 0, "magnetic_order": "none"}, "notes_on_the_results": {"notes": ["The parameters are for atoms at rest. Velocities are for the γ ray of 73 keV. The splitting has the sign of eQVzz, for the ground level's tabulated quadrupole moment Q of +751 mb (Stone, IAEA, INDC(NDS)-0833, 2021).", "By Löwdin's projections in the DFT code, Ir's d orbitals hold 8.12 electrons, and dxy + dx²−y² − (dxz + dyz)/2 − dz² is −0.06, with z along the axis of Vzz. These counts move charge from anions to cations, so they compare only between sites with like neighbours, and to about 0.03 electron. A positive imbalance makes Vzz more positive, but uneven p orbitals, which aren't counted, often outweigh it.", "The isomer shift is against Ir metal, from the density at the nucleus by a straight line that is fitted to the measured shifts of 7 sites. So few sites make the known error itself unsure, and five of them are complex ions, which we calculated in salts of our own choice.", "The remaining notes are on the crystal's structure and ground state.", "The ground state's band edges weren't searched for again with spin–orbit coupling, so its gap with that may be too wide."]}, "run_times": {"this_property": ["r²SCAN+rVV10 single point with electric field gradients (20 atoms, 80 k-points): 23 s on 4 vCPUs (Intel Xeon).", "r²SCAN+rVV10 single point (20 atoms, 80 k-points): 19 s on 16 vCPUs (AMD EPYC).", "Together these used 6.6 vCPU-minutes."]}}